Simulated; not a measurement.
{"formula": "TeSe2", "space_group": "Cmmm", "property": "orbital make-up of the electronic states", "method": {"name": "r²SCAN+rVV10, with Löwdin's projections of the states", "program": "our DFT code", "known_error": "In our tests on 61 crystals, our DFT code and VASP agreed within 0.05 eV on a centre and 1 point on a share nine times in ten, but another choice of orbitals often changes a share by 10 to 60% of itself, and typically moves a centre by 0.1 eV, or by 0.3 for an early metal's d and 0.7 for a metal's p."}, "notes": ["Our DFT code projects the states on free atoms' orbitals, made orthogonal by Löwdin's method, and our own script averages over energy, so counts and shares are approximate.", "A shell's centre is the mean energy of the middle 80% of its filled states, over all its element's atoms, and its marks are the means around their 10% and 90% points. Its count includes its share of the bonds, so a formally empty shell has one too.", "Energies are from the Fermi level, and states are counted down to −17 eV. A shell may have gaps between its marks, so its centre is a mean and needn't be a level. Weight in a distant band can pull a mark far out, and the centre too.", "Densities of states are of both spins, and are converged to about 5%, except beside narrow peaks and in dips. Those at the Fermi level are averaged over about 0.1 eV, so beside a steep edge they take in its tail.", "The rest of the states lies in shells that aren't named, such as most elements' outer s, or in no orbital, as between the atoms.", "These states are calculated without spin–orbit coupling, which would split Se 4p and Te 5p."], "structure": {"cell": {"a": 5.168, "b": 9.085, "c": 3.942}, "sites": [["Te", "2a", 0, 0, 0], ["Se", "4j", 0, 0.2196, 0.5]], "relaxed_in": "r²SCAN+rVV10", "starting_structure": "a calculated one from the Open Quantum Materials Database"}, "values": {"filled_shells": {"Te 5s": {"electrons_per_atom": 2.0, "centre_eV": -10.43, "lower_mark_eV": -13.6, "upper_mark_eV": -3.8}, "Te 5p": {"electrons_per_atom": 3.7, "centre_eV": -2.66, "lower_mark_eV": -6.9, "upper_mark_eV": -0.6}, "Se 4p": {"electrons_per_atom": 4.2, "centre_eV": -3.07, "lower_mark_eV": -6.8, "upper_mark_eV": -0.6}}, "states_at_the_fermi_level_per_eV_per_atom": 0.16, "mean_states_per_eV_per_atom_in_ranges_from_the_fermi_level": {"−1.5 to 0 eV": 0.86, "−0.3 to 0 eV": 0.74, "0 to 0.3 eV": 0.048, "0 to 1.5 eV": 0.14}, "shares_at_the_fermi_level_percent": {"Se 4p": 75, "Te 5p": 15, "Te 5s": 7, "the rest": 3}, "states_at_the_fermi_level_per_eV_per_atom_of_its_element": {"Te 5s": 0.032, "Te 5p": 0.073, "Se 4p": 0.18}}, "ground_state": {"method": "r²SCAN+rVV10", "program": "our DFT code", "energy_above_hull_meV_per_atom": 97, "magnetic_order": "none"}, "notes_on_the_results": {"notes": ["Within 1.5 eV of the Fermi level the density of states, per eV and atom and averaged over about 0.1 eV, is highest (1.07) at −0.90 eV. It stays above half of that from −2.33 to −0.08 eV, which reaches beyond those 1.5 eV. Within 1.5 eV of the Fermi level it is lowest (0.039) at +0.10 eV.", "The remaining notes are on the crystal's structure and ground state.", "The crystal lies 97 meV per atom above another structure of this formula, one from the Materials Project in space group C2, whose strongest bonds, judged by their lengths, form chains."]}, "run_times": {"this_property": ["Our DFT code, r²SCAN+rVV10 single point with density of states (3 atoms, 576 k-points, 3,825-point k-mesh for the density of states): 12 s on 16 vCPUs (AMD EPYC)."]}}